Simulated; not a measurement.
{"formula": "LiCdCoF6", "space_group": "C2/c", "property": "infrared spectrum", "method": {"name": "r²SCAN+U (U = 2.3 eV on Co), from the harmonic vibrations at Γ and the Born charges, with those charges from Berry phases, and with the electronic permittivity in HSE06", "program": "dft", "known_error": "In our tests of r²SCAN on 200 measured infrared and Raman lines of 41 crystals, half of the frequencies were within 1.6% and nine in ten within 7%, soft ones worst, but no intensity was compared with a measurement; none of those tests was on a magnet."}, "notes": ["In our tests HSE06's electronic permittivity was 5% below the measured one in MnO, and 7 to 25% below PBEsol+U's in four oxides.", "By symmetry, the optical modes are 11Ag + 13Bg, seen in Raman spectra alone; and 13Au + 14Bu, seen in infrared spectra alone.", "Only a few kinds of bond are examined in naming a mode's motion, so it may also stretch others.", "The lines are at their harmonic, transverse frequencies, and a negative one is imaginary. Stability away from Γ wasn't calculated. Intensities are areas, averaged over directions and for a mole of the formula as it's written. A relative one has the largest as 100, and is null where symmetry forbids the line. Brackets give the direction of the field that is absorbed. Only the main shares of the kinetic energy are given.", "The remaining notes are on the crystal's structure and ground state.", "In our tests on five chlorides and bromides, the gap in r²SCAN with a U was up to 1.5 eV too narrow. We have tested no fluoride, whose gap may be several eV too narrow.", "r²SCAN+U can choose the wrong magnetic order, or give one to a crystal that really has none.", "With a U, an order of the d orbitals can distort a crystal far more than it really does."], "caution": "Some of these results are doubtful; see the notes after them.", "values": {"infrared_active_lines": 27, "strongest_line_cm-1": null, "as_calculated_for_the_unstable_structure": {"strongest_line_cm-1": 495, "its_intensity_km_per_mol": 449, "total_intensity_km_per_mol": 2640, "highest_polar_longitudinal_frequency_cm-1": 607, "lines": [{"frequency_cm-1": -77, "symmetry": "Bg", "relative_intensity": null, "raman_active": true, "kinetic_energy": "F 86%", "motion": "stretches Co–F antisymmetrically"}, {"frequency_cm-1": -33, "symmetry": "Bu (⊥ b)", "relative_intensity": 3, "raman_active": false, "kinetic_energy": "F 80%", "motion": "stretches Co–F antisymmetrically"}, {"frequency_cm-1": 94, "symmetry": "Ag", "relative_intensity": null, "raman_active": true, "kinetic_energy": "F 67%, Co 30%", "motion": "shifts CoF₆ groups"}, {"frequency_cm-1": 99, "symmetry": "Au (∥ b)", "relative_intensity": 4, "raman_active": false, "kinetic_energy": "Cd 70%, F 30%"}, {"frequency_cm-1": 101, "symmetry": "Bu (⊥ b)", "relative_intensity": 12, "raman_active": false, "kinetic_energy": "Cd 52%, F 47%"}, {"frequency_cm-1": 105, "symmetry": "Bu (⊥ b)", "relative_intensity": 5, "raman_active": false, "kinetic_energy": "Cd 57%, F 42%"}, {"frequency_cm-1": 112, "symmetry": "Bg", "relative_intensity": null, "raman_active": true, "kinetic_energy": "F 73%, Co 26%", "motion": "shifts CoF₆ groups"}, {"frequency_cm-1": 117, "symmetry": "Bg", "relative_intensity": null, "raman_active": true, "kinetic_energy": "F 66%, Co 34%", "motion": "shifts CoF₆ groups"}, {"frequency_cm-1": 131, "symmetry": "Au (∥ b)", "relative_intensity": 0, "raman_active": false, "kinetic_energy": "F 68%, Cd 28%"}, {"frequency_cm-1": 133, "symmetry": "Bu (⊥ b)", "relative_intensity": 0, "raman_active": false, "kinetic_energy": "F 75%, Cd 22%"}, {"frequency_cm-1": 139, "symmetry": "Au (∥ b)", "relative_intensity": 16, "raman_active": false, "kinetic_energy": "F 54%, Cd 42%"}, {"frequency_cm-1": 144, "symmetry": "Au (∥ b)", "relative_intensity": 0, "raman_active": false, "kinetic_energy": "Cd 85%"}, {"frequency_cm-1": 152, "symmetry": "Ag", "relative_intensity": null, "raman_active": true, "kinetic_energy": "F 99%", "motion": "turns CoF₆ groups"}, {"frequency_cm-1": 152, "symmetry": "Bu (⊥ b)", "relative_intensity": 12, "raman_active": false, "kinetic_energy": "F 62%, Cd 33%"}, {"frequency_cm-1": 156, "symmetry": "Bg", "relative_intensity": null, "raman_active": true, "kinetic_energy": "F 97%", "motion": "turns CoF₆ groups"}, {"frequency_cm-1": 198, "symmetry": "Bg", "relative_intensity": null, "raman_active": true, "kinetic_energy": "F 59%, Li 22%, Co 19%", "motion": "bends CoF₆ groups"}, {"frequency_cm-1": 207, "symmetry": "Bu (⊥ b)", "relative_intensity": 1, "raman_active": false, "kinetic_energy": "F 45%, Co 29%, Li 16%"}, {"frequency_cm-1": 208, "symmetry": "Ag", "relative_intensity": null, "raman_active": true, "kinetic_energy": "F 84%", "motion": "bends CoF₆ groups"}, {"frequency_cm-1": 214, "symmetry": "Bg", "relative_intensity": null, "raman_active": true, "kinetic_energy": "F 71%, Co 15%", "motion": "bends CoF₆ groups"}, {"frequency_cm-1": 217, "symmetry": "Bu (⊥ b)", "relative_intensity": 1, "raman_active": false, "kinetic_energy": "F 58%, Co 24%", "motion": "bends CoF₆ groups"}, {"frequency_cm-1": 218, "symmetry": "Au (∥ b)", "relative_intensity": 0, "raman_active": false, "kinetic_energy": "F 62%, Co 21%, Cd 15%"}, {"frequency_cm-1": 233, "symmetry": "Au (∥ b)", "relative_intensity": 0, "raman_active": false, "kinetic_energy": "F 99%", "motion": "bends CoF₆ groups"}, {"frequency_cm-1": 249, "symmetry": "Ag", "relative_intensity": null, "raman_active": true, "kinetic_energy": "F 99%", "motion": "bends CoF₆ groups"}, {"frequency_cm-1": 258, "symmetry": "Bg", "relative_intensity": null, "raman_active": true, "kinetic_energy": "F 93%", "motion": "bends CoF₆ groups"}, {"frequency_cm-1": 267, "symmetry": "Ag", "relative_intensity": null, "raman_active": true, "kinetic_energy": "F 90%", "motion": "bends CoF₆ groups"}, {"frequency_cm-1": 268, "symmetry": "Au (∥ b)", "relative_intensity": 18, "raman_active": false, "kinetic_energy": "F 92%", "motion": "bends CoF₆ groups"}, {"frequency_cm-1": 275, "symmetry": "Bg", "relative_intensity": null, "raman_active": true, "kinetic_energy": "F 84%", "motion": "turns CoF₆ groups"}, {"frequency_cm-1": 275, "symmetry": "Bu (⊥ b)", "relative_intensity": 17, "raman_active": false, "kinetic_energy": "F 79%, Cd 16%", "motion": "stretches Cd–F"}, {"frequency_cm-1": 287, "symmetry": "Bu (⊥ b)", "relative_intensity": 15, "raman_active": false, "kinetic_energy": "F 82%", "motion": "stretches Cd–F"}, {"frequency_cm-1": 317, "symmetry": "Bu (⊥ b)", "relative_intensity": 12, "raman_active": false, "kinetic_energy": "Li 62%, F 34%"}, {"frequency_cm-1": 324, "symmetry": "Ag", "relative_intensity": null, "raman_active": true, "kinetic_energy": "F 85%", "motion": "bends CoF₆ groups"}, {"frequency_cm-1": 326, "symmetry": "Bg", "relative_intensity": null, "raman_active": true, "kinetic_energy": "F 75%, Co 23%", "motion": "bends CoF₆ groups"}, {"frequency_cm-1": 329, "symmetry": "Bg", "relative_intensity": null, "raman_active": true, "kinetic_energy": "Li 51%, F 49%"}, {"frequency_cm-1": 332, "symmetry": "Au (∥ b)", "relative_intensity": 39, "raman_active": false, "kinetic_energy": "F 74%, Co 17%", "motion": "bends CoF₆ groups"}, {"frequency_cm-1": 337, "symmetry": "Ag", "relative_intensity": null, "raman_active": true, "kinetic_energy": "F 98%", "motion": "bends CoF₆ groups"}, {"frequency_cm-1": 338, "symmetry": "Bu (⊥ b)", "relative_intensity": 45, "raman_active": false, "kinetic_energy": "F 63%, Co 30%", "motion": "bends CoF₆ groups"}, {"frequency_cm-1": 348, "symmetry": "Au (∥ b)", "relative_intensity": 1, "raman_active": false, "kinetic_energy": "F 91%", "motion": "bends CoF₆ groups"}, {"frequency_cm-1": 379, "symmetry": "Ag", "relative_intensity": null, "raman_active": true, "kinetic_energy": "F 75%, Li 22%", "motion": "stretches Co–F antisymmetrically"}, {"frequency_cm-1": 391, "symmetry": "Au (∥ b)", "relative_intensity": 20, "raman_active": false, "kinetic_energy": "Li 71%, F 23%"}, {"frequency_cm-1": 397, "symmetry": "Bg", "relative_intensity": null, "raman_active": true, "kinetic_energy": "Li 81%, F 19%"}, {"frequency_cm-1": 399, "symmetry": "Bu (⊥ b)", "relative_intensity": 70, "raman_active": false, "kinetic_energy": "Li 80%, F 18%"}, {"frequency_cm-1": 400, "symmetry": "Ag", "relative_intensity": null, "raman_active": true, "kinetic_energy": "Li 66%, F 34%"}, {"frequency_cm-1": 415, "symmetry": "Au (∥ b)", "relative_intensity": 56, "raman_active": false, "kinetic_energy": "F 82%, Li 16%", "motion": "stretches Co–F antisymmetrically"}, {"frequency_cm-1": 463, "symmetry": "Bg", "relative_intensity": null, "raman_active": true, "kinetic_energy": "F 66%, Co 29%", "motion": "stretches Co–F antisymmetrically"}, {"frequency_cm-1": 466, "symmetry": "Ag", "relative_intensity": null, "raman_active": true, "kinetic_energy": "F 68%, Co 28%", "motion": "stretches Co–F antisymmetrically"}, {"frequency_cm-1": 468, "symmetry": "Bu (⊥ b)", "relative_intensity": 80, "raman_active": false, "kinetic_energy": "F 71%, Co 24%", "motion": "stretches Co–F antisymmetrically"}, {"frequency_cm-1": 481, "symmetry": "Au (∥ b)", "relative_intensity": 55, "raman_active": false, "kinetic_energy": "F 74%, Co 22%", "motion": "stretches Co–F antisymmetrically"}, {"frequency_cm-1": 495, "symmetry": "Bu (⊥ b)", "relative_intensity": 100, "raman_active": false, "kinetic_energy": "F 66%, Co 29%", "motion": "stretches Co–F antisymmetrically"}, {"frequency_cm-1": 541, "symmetry": "Au (∥ b)", "relative_intensity": 0, "raman_active": false, "kinetic_energy": "F 98%", "motion": "stretches Co–F symmetrically"}, {"frequency_cm-1": 543, "symmetry": "Ag", "relative_intensity": null, "raman_active": true, "kinetic_energy": "F 100%", "motion": "stretches Co–F symmetrically"}, {"frequency_cm-1": 594, "symmetry": "Bg", "relative_intensity": null, "raman_active": true, "kinetic_energy": "F 62%, Co 28%", "motion": "stretches Co–F antisymmetrically"}]}}, "structure": {"cell": {"a": 5.112, "b": 8.707, "c": 9.604, "beta": 90.04}, "sites": [["Li", "4e", 0, 0.3305, 0.25], ["Cd", "4a", 0, 0, 0], ["Co", "4e", 0, 0.6662, 0.25], ["F", "8f", 0.1451, 0.4938, 0.8618], ["F", "8f", 0.1698, 0.1846, 0.8625], ["F", "8f", 0.1853, 0.1737, 0.3622]], "relaxed_in": "r²SCAN+U (U = 2.3 eV on Co)", "starting_structure": "a calculated one from the Materials Project"}, "ground_state": {"method": "r²SCAN+U", "program": "dft", "energy_above_hull_meV_per_atom": 9, "magnetic_order": "antiferromagnetic"}, "notes_on_the_results": {"notes": ["The second strongest line, at 468 cm⁻¹, is 80% as strong as the strongest, so a small error could make them change places. No line or strength counts as a value, since the structure is unstable.", "The Born charges, as means over directions and each element's atoms, are 1.06 for Li, 2.57 for Cd, 3.24 for Co and −1.14 for F. A line's dipole needn't follow from the mean Born charges, since their principal values run from −1.94 to −0.65 for F.", "An imaginary frequency means that in r²SCAN+U the crystal would distort along that vibration. Moving the atoms along the vibration at 77i cm⁻¹ would lower the space group to P-1.", "The remaining notes are on the crystal's structure and ground state.", "The crystal's relaxation began in space group P-31c with 18 atoms in the primitive cell, and didn't keep that symmetry."]}, "run_times": {"this_property": ["r²SCAN+U finite-difference Γ-point phonons with their ground state (18 atoms, 75 k-points, spin-polarised): 65 min on 16 vCPUs (AMD EPYC).", "r²SCAN+U single point with Berry-phase polarisation, 28 runs (18 atoms, 108 k-points, spin-polarised): 12 to 48 s each on 16 vCPUs, summing to 15 min.", "HSE06 single point (18 atoms, 24 k-points, spin-polarised): 3.5 min on 16 vCPUs (AMD EPYC).", "HSE06 DFPT permittivity and Born charges with their ground state (18 atoms, 24 k-points, further k-points of its own for the field's response, spin-polarised): 4.7 min on 32 vCPUs (AMD EPYC).", "Together these used 25 vCPU-hours."]}}